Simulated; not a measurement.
{"formula": "Sr5PtAg", "space_group": "P2_1/m", "property": "plasma frequency and Fermi velocity", "method": {"name": "r²SCAN", "program": "The DFT code and BoltzTraP2 26.3.1", "known_error": "In our tests on 28 metals, its plasma frequencies missed the measured ones by 13% in the median and were mostly too high, most of all in the magnets Fe and FeSn, at 1.7 and 2.6 times the measured."}, "notes": ["BoltzTraP2 interpolated the bands from 2090 irreducible k-points. The sums over the Fermi surface are at 300 K, without spin–orbit coupling. The plasma frequency is Drude's, unscreened. All electrons are taken to have one mean free path λ, which isn't calculated. Correlations that make electrons heavier are left out."], "structure": {"cell": {"a": 8.666, "b": 4.599, "c": 14.067, "beta": 92.23}, "sites": [["Sr", "2e", 0.0665, 0.25, 0.1617], ["Sr", "2e", 0.3469, 0.25, 0.7823], ["Sr", "2e", 0.3613, 0.25, 0.3678], ["Sr", "2e", 0.6669, 0.25, 0.98], ["Sr", "2e", 0.8545, 0.25, 0.428], ["Pt", "2e", 0.439, 0.25, 0.1503], ["Ag", "2e", 0.9358, 0.25, 0.666]], "relaxed_in": "r²SCAN", "starting_structure": "a calculated one from the Alexandria database"}, "values": {"plasma_frequency_eV": 1.94, "rms_fermi_velocity_1e5_m_per_s": 2.83, "resistivity_times_mean_free_path_1e-16_ohm_m2": 40.2, "lowest_plasma_frequency_eV": 1.63, "highest_plasma_frequency_eV": 2.19, "resistivity_times_mean_free_path_along_best_axis_1e-16_ohm_m2": 32.7, "resistivity_times_mean_free_path_along_worst_axis_1e-16_ohm_m2": 54.8}, "ground_state": {"method": "r²SCAN", "program": "dft", "energy_above_hull_meV_per_atom": 59, "magnetic_order": "none"}, "notes_on_the_results": {"notes": ["The plasma frequency is 2.19 eV along b, 1.95 at 3° from the normal to the bc plane and 1.63 at 3° from c, with a root mean square of 1.94. On their own k-mesh, these sums have 0.72 states per eV and atom at the Fermi level.", "The resistivity times λ is 32.7 × 10⁻¹⁶ Ω m² along b, 38.9 normal to the bc plane and 54.8 along c, with a harmonic mean of 40.2."]}, "run_times": {"this_property": ["r²SCAN single point with band energies, 10 runs (14 atoms, 100 k-points): from 12 s (bands at 114 k-points) to 3.5 min (bands at 1,045 k-points) on 16 vCPUs, summing to 9.2 min.", "BoltzTraP2, band interpolation and Boltzmann transport, 5 runs (14 atoms): from 3 s (8 bands, 45 irreducible k-points) to 30 s (9 bands, 2,090 irreducible k-points) on 4 vCPUs (AMD EPYC), summing to 45 s.", "Together these used 2.5 vCPU-hours."]}}